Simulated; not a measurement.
{"formula": "YRh2IrC", "space_group": "P4/mmm", "property": "relaxed structure and formation energy", "method": {"name": "r²SCAN", "program": "our DFT code", "known_error": "On alloys and other crystals with few anions or none in our tests, it missed measured formation enthalpies by 0.05 eV per atom and volumes by 1.5% on average. Its competing phases and elements may have used any of our builds. Put on one zero, their energies agreed within 0.13 meV per atom in nine of ten, but about one magnetic run in fifty ended in another state."}, "notes": ["A learned potential took the relaxation's first steps, and DFT finished it. No distortion of lower symmetry was looked for, except any that an order of spins or orbitals brings, so the crystal may be unstable against one.", "The hull is built from a list of measured and predicted phases of these elements, in the same method. Most of those were relaxed by a learned potential and then loosely by DFT, which in a few left the potential's cell as it was.", "In our tests the cohesive energies of 22 transition metals missed by 0.4 eV per atom on average, and a compound carries its elements' errors in proportion.", "The states at the Fermi level are averaged over about 0.1 eV.", "Our list of phases has no other structure of this formula, so none was compared."], "structure": {"cell": {"a": 4.219, "c": 4.062}, "sites": [["Y", "1a", 0, 0, 0], ["Rh", "2e", 0, 0.5, 0.5], ["Ir", "1c", 0.5, 0.5, 0], ["C", "1d", 0.5, 0.5, 0.5]], "relaxed_in": "r²SCAN", "before_relaxation": {"source": "a calculated one from the Alexandria database", "space_group": "P4/mmm", "cell": {"a": 4.25, "c": 4.104}, "sites": [["Y", "1a", 0, 0, 0], ["Rh", "2e", 0, 0.5, 0.5], ["Ir", "1c", 0.5, 0.5, 0], ["C", "1d", 0.5, 0.5, 0.5]]}}, "values": {"formation_energy_eV_per_atom": -0.477, "energy_above_hull_meV_per_atom": 68, "cohesive_energy_eV_per_atom": 6.43, "band_gap_eV": 0.0, "states_at_fermi_level_per_eV_per_atom": 0.15, "unenhanced_sommerfeld_coefficient_mJ_per_K2_per_mol_of_atoms": 0.36, "density_g_per_cm3": 11.46, "volume_Å3_per_atom": 14.46, "magnetic_order": "none", "formation_energy_with_spin_orbit_eV_per_atom": -0.464, "band_gap_with_spin_orbit_eV": 0.0, "states_at_fermi_level_with_spin_orbit_per_eV_per_atom": null, "dimensions_of_bonding": 3, "is_polar": false, "nearest_neighbours_Å": {"Ir–C": 2.03, "Rh–C": 2.11, "Y–Rh": 2.93}, "neighbours": {"Y": "8 Rh at 2.93 Å and 4 Ir at 2.98 Å [cuboctahedron]", "Rh": "2 C at 2.11 Å (180° apart), 4 Y at 2.93 Å, 4 Ir at 2.93 Å and 4 Rh at 2.98 Å", "Ir": "2 C at 2.03 Å (180° apart), 8 Rh at 2.93 Å and 4 Y at 2.98 Å", "C": "2 Ir at 2.03 Å and 4 Rh at 2.11 Å [CIr₂Rh₄ octahedron]"}, "lowest_mixture_of_other_formulas": [{"formula": "Y2Rh6C", "space_group": "Fm-3m", "share_of_atoms": 0.514, "formation_energy_eV_per_atom": -0.615, "structure_is_from": "Alexandria"}, {"formula": "Y3Rh2Ir7", "space_group": "R-3m", "share_of_atoms": 0.343, "formation_energy_eV_per_atom": -0.669, "structure_is_by_analogy": true}, {"formula": "C", "share_of_atoms": 0.143}], "energy_above_that_mixture_meV_per_atom": 68}, "notes_on_the_results": {"notes": ["The values with spin–orbit coupling rest on a further run, with no atom moved. All the others leave it out. In our tests on six compounds, our DFT code and VASP differed by 0.01 eV per atom on average in the coupling's effect on the formation energy. The states vary steeply with energy near the Fermi level, so their average can be far from the density at that level itself.", "The formation energy is relative to hcp Y (ferromagnetic in r²SCAN, unlike the real metal; the moments lower that metal by about 40 meV per Y atom), fcc Rh, fcc Ir and graphite.", "No lower state came from starting with parallel spins.", "Its electrons could fill whole bands, but these overlap the next by at least 0.72 eV."]}, "run_times": {"relaxation_and_ground_state": ["The learned potential PET-MAD, first guess at the structure, which DFT may not use (5 atoms): 12 s on 4 vCPUs (Intel Xeon).", "Our DFT code, r²SCAN single point, 5 runs (5 atoms): from 5 s (432 k-points, light settings) to 9 s (128 k-points, spin-polarised) on 4 vCPUs (Intel Xeon), summing to 34 s.", "Our DFT code, r²SCAN relaxation (5 atoms, 500 k-points, 4 steps): 9 s on 4 vCPUs (Intel Xeon).", "Our DFT code, r²SCAN single point with band energies (5 atoms, 588 k-points, bands at 270 k-points): 9 s on 4 vCPUs (Intel Xeon).", "Our DFT code, r²SCAN single point with density of states (5 atoms, 250 k-points, 2,000-point k-mesh for the density of states): 10 s on 4 vCPUs (Intel Xeon).", "Our DFT code, r²SCAN+SOC single point with density of states (5 atoms, 250 k-points, 2,000-point k-mesh for the density of states): 11 s on 16 vCPUs (AMD EPYC).", "Together these used 7.9 vCPU-minutes."]}}